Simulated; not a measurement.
{"formula": "Lu2O2S", "space_group": "P-3m1", "property": "shifts of the vibrations at Γ with pressure", "method": {"name": "harmonic modes at Γ, from force constants by perturbation theory in r²SCAN, in cells with 2% less and more volume, with the shape and atoms relaxed", "program": "The DFT code, with our own scripts for the modes and their slopes", "known_error": "In our tests on 14 insulators without moments, half of 62 measured slopes, all under 10 cm⁻¹ per GPa, were met within 0.4, and nine in ten within 1.1."}, "notes": ["A Grüneisen parameter is −d ln ν/d ln V, and a slope is that times the frequency over the bulk modulus, both at zero pressure and 0 K.", "In our tests, two codes' Grüneisen parameters differed by up to 0.15 for lines above 170 cm⁻¹, and mostly by up to 0.4 for those from 90 to 150, and none under 90 was compared. For a line near 90 cm⁻¹ that pressure softens fast, they were −5.9 and −4.4.", "Polar modes are taken at their transverse frequencies.", "The remaining notes are on the crystal's structure and ground state.", "The gap in r²SCAN is typically 20 to 30% too narrow, by our tests."], "values": {"highest_mode_slope_cm-1_per_GPa": 3.1, "highest_mode_gruneisen_parameter": 0.85, "least_gruneisen_parameter_of_modes_from_50_cm-1": 0.8, "modes": [{"frequency_cm-1": 104, "symmetry": "Eg", "allowed_in": "Raman", "gruneisen_parameter": 1.2, "slope_cm-1_per_GPa": 0.9, "kinetic_energy_and_motion": "Lu 98%"}, {"frequency_cm-1": 185, "symmetry": "A1g", "allowed_in": "Raman", "gruneisen_parameter": 1.03, "slope_cm-1_per_GPa": 1.4, "kinetic_energy_and_motion": "Lu 99%"}, {"frequency_cm-1": 202, "symmetry": "Eu", "allowed_in": "infrared", "gruneisen_parameter": 2.62, "slope_cm-1_per_GPa": 3.9, "kinetic_energy_and_motion": "S 90%"}, {"frequency_cm-1": 246, "symmetry": "A2u", "allowed_in": "infrared", "gruneisen_parameter": 2.7, "slope_cm-1_per_GPa": 4.8, "kinetic_energy_and_motion": "S 72%"}, {"frequency_cm-1": 393, "symmetry": "Eu", "allowed_in": "infrared", "gruneisen_parameter": 1.76, "slope_cm-1_per_GPa": 5.1, "kinetic_energy_and_motion": "O 92%; stretches Lu–O"}, {"frequency_cm-1": 449, "symmetry": "A2u", "allowed_in": "infrared", "gruneisen_parameter": 0.8, "slope_cm-1_per_GPa": 2.6, "kinetic_energy_and_motion": "O 78%, S 21%; stretches Lu–O"}, {"frequency_cm-1": 468, "symmetry": "Eg", "allowed_in": "Raman", "gruneisen_parameter": 1.46, "slope_cm-1_per_GPa": 5.0, "kinetic_energy_and_motion": "O 98%; stretches Lu–O"}, {"frequency_cm-1": 491, "symmetry": "A1g", "allowed_in": "Raman", "gruneisen_parameter": 0.85, "slope_cm-1_per_GPa": 3.1, "kinetic_energy_and_motion": "O 99%; stretches Lu–O"}], "bulk_modulus_GPa": 137, "percent_change_of_axes_for_1_percent_of_volume": {"a": 0.32, "c": 0.35}}, "structure": {"cell": {"a": 3.699, "c": 6.479}, "sites": [["Lu", "2d", "1/3", "2/3", 0.283], ["O", "2d", "1/3", "2/3", 0.6294], ["S", "1a", 0, 0, 0]], "relaxed_in": "r²SCAN", "starting_structure": "a calculated one from the Materials Project"}, "ground_state": {"method": "r²SCAN", "program": "dft", "energy_above_hull_meV_per_atom": 0, "magnetic_order": "none"}, "notes_on_the_results": {"notes": ["A separate calculation of its harmonic spectrum, by frozen waves, found no imaginary mode at its own wavevectors."]}, "run_times": {"this_property": ["r²SCAN relaxation in a fixed cell, 5 runs (5 atoms, 576 k-points): from 14 s to 21 s (both of those: 4 steps) on 4 vCPUs (AMD EPYC), summing to 82 s.", "r²SCAN DFPT Γ-point phonons with their ground state, 3 runs (5 atoms, 144 k-points): 32 to 34 s each on 4 vCPUs (Intel Xeon), summing to 1.7 min.", "Together these used 12 vCPU-minutes."]}}